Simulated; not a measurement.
{"formula": "V3Zn3C", "space_group": "Fd-3m", "property": "Bader charges", "method": {"name": "r²SCAN, with Bader's analysis of the density", "program": "our DFT code", "known_error": "In our tests on over 100 crystals, our DFT code's and VASP's mean charges of an element differed by 0.01 e in the median, and by about 0.3 e at most, in perchlorates, where our DFT code's match a calculation with all the electrons."}, "notes": ["Sites are numbered by element in the order of the structure's list, and are given only where an element's atoms differ by 0.05 e or more.", "A Bader charge is not an oxidation state: in a salt it's usually smaller, and in an alloy it also counts how the atoms share the space.", "Our own script averages the atoms' charges, and gives any maximum of the density on a bond between two like atoms of a non-metal or metalloid to those atoms.", "Electrons between the atoms, as in an electride, count as an atom's unless the density has a maximum there."], "structure": {"origin_choice": 2, "cell": {"a": 11.089}, "sites": [["V", "48f", 0.449, 0.125, 0.125], ["Zn", "16c", 0, 0, 0], ["Zn", "32e", 0.2103, 0.2103, 0.2103], ["C", "16d", 0.5, 0.5, 0.5]], "relaxed_in": "r²SCAN", "starting_structure": "a calculated one from the Alexandria database"}, "values": {"mean_charges_e": {"V": 1.05, "Zn": -0.4, "C": -1.96}, "charges_of_unlike_sites_e": {"Zn1": -0.33, "Zn2": -0.44}, "mean_basin_volumes_Å3": {"V": 10.5, "Zn": 14.0, "C": 11.5}}, "ground_state": {"method": "r²SCAN", "program": "our DFT code", "energy_above_hull_meV_per_atom": 3, "magnetic_order": "none"}, "run_times": {"this_property": ["Our DFT code, r²SCAN single point with Bader charges (28 atoms, 7×7×7 k-mesh): 15 s on 16 vCPUs (AMD EPYC)."]}}